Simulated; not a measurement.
{"formula": "Cs3ZnH5", "space_group": "I4/mcm", "property": "Seebeck coefficient against doping and temperature", "of": {"carriers": "electrons"}, "method": {"name": "Boltzmann equation at a constant relaxation time, on r²SCAN's bands with spin–orbit coupling", "program": "The DFT code and BoltzTraP2 26.3.1", "known_error": "In our only tests with gaps over 1 eV in r²SCAN, on three oxides and TiCoSb, whose gaps reach 2.2 eV, it fell short of all 14 measured coefficients, typically by a third."}, "notes": ["BoltzTraP2 interpolated the bands from 91 k-points that symmetry leaves distinct, and misses further points near the edges by about 1 meV.", "Each mass is that of one parabolic band with as many electrons and the same conductivity or Seebeck coefficient.", "The values without an axis are for grains of all orientations side by side.", "While one sign of carrier conducts, the coefficient depends on how the relaxation time changes with energy, and not on its length. The second set of values has scattering in proportion to the density of states, which in doped crystals missed measurements by more, nearly always falling short, and sometimes had the wrong sign.", "Doping only moves the Fermi level in the static crystal's bands, which is crude at 10²¹ per cm³. Phonon drag and polarons are left out, and whether the crystal can be so doped or so heated isn't calculated.", "The remaining notes are on the crystal's structure and ground state.", "The gap in r²SCAN is typically 20 to 30% too narrow, by our tests."], "caution": "Some of these results are doubtful; see the notes after them.", "values": {"net_doping_per_cm3": [1e+18, 1e+19, 1e+20, 1e+21], "seebeck_coefficient_microvolt_per_K": {"300 K": [-572, -375, -187, -51], "600 K": [-659, -461, -266, -99], "900 K": [-709, -511, -315, -134]}, "seebeck_coefficient_with_scattering_by_density_of_states_microvolt_per_K": {"300 K": [-490, -300, -152, -27], "600 K": [-612, -415, -226, -61], "900 K": [-661, -463, -268, -89]}, "seebeck_coefficient_by_axis_microvolt_per_K": {"a": {"300 K": [-566, -370, -188, -57], "600 K": [-667, -469, -276, -107], "900 K": [-721, -523, -326, -143]}, "c": {"300 K": [-579, -381, -185, -44], "600 K": [-649, -451, -255, -86], "900 K": [-695, -497, -300, -121]}}, "conductivity_over_relaxation_time_1e18_per_ohm_m_s": {"300 K": [0.032, 0.32, 3.1, 33], "600 K": [0.032, 0.32, 3.2, 34], "900 K": [0.032, 0.32, 3.2, 33]}, "conductivity_over_relaxation_time_by_axis_1e18_per_ohm_m_s": {"a": {"300 K": [0.025, 0.24, 2.3, 29], "600 K": [0.025, 0.25, 2.5, 29], "900 K": [0.026, 0.26, 2.7, 29]}, "c": {"300 K": [0.047, 0.47, 4.7, 43], "600 K": [0.045, 0.45, 4.5, 42], "900 K": [0.044, 0.44, 4.3, 40]}}, "fermi_level_above_the_conduction_band_bottom_eV": {"300 K": [-0.1, -0.04, 0.03, 0.22], "600 K": [-0.26, -0.14, -0.01, 0.21], "900 K": [-0.44, -0.26, -0.07, 0.19]}, "conductivity_mass_in_electron_masses": {"300 K": [0.87, 0.88, 0.92, 0.84], "600 K": [0.89, 0.89, 0.89, 0.84], "900 K": [0.88, 0.88, 0.87, 0.85]}, "seebeck_mass_in_electron_masses": {"300 K": [1.8, 1.8, 1.8, 1.7], "600 K": [1.8, 1.8, 1.8, 1.8], "900 K": [1.8, 1.8, 1.8, 1.7]}, "highest_power_factor_over_relaxation_time_1e10_W_per_m_K2_s": {"300 K": 11, "600 K": 33, "900 K": 60}, "doping_at_that_power_factor_per_cm3": {"300 K": 2e+20, "600 K": 8e+20, "900 K": 1e+21}, "seebeck_coefficient_at_that_power_factor_microvolt_per_K": {"300 K": -134, "600 K": -114, "900 K": -134}, "gap_of_these_bands_eV": 3.12}, "structure": {"cell": {"a": 8.246, "c": 12.206}, "sites": [["Cs", "4a", 0, 0, 0.25], ["Cs", "8h", 0.1781, 0.6781, 0], ["Zn", "4b", 0, 0.5, 0.25], ["H", "4c", 0, 0, 0], ["H", "16l", 0.1149, 0.6149, 0.3297]], "relaxed_in": "r²SCAN", "starting_structure": "a calculated one from the Materials Project"}, "ground_state": {"method": "r²SCAN", "program": "dft", "energy_above_hull_meV_per_atom": 0, "magnetic_order": "none"}, "notes_on_the_results": {"notes": ["The bands have a gap of 3.12 eV, against a gap of 3.12 eV without spin–orbit coupling.", "Within 0.3 eV of their bottom, the conduction bands have minima at Γ (one valley), at a point near k = (0.23, 0, 0) (one valley, 0.02 eV higher), at a point near k = (0.12, 0, 0.02) (4 valleys, 0.09 eV higher), at Γ (one valley, 0.18 eV higher) and further off at other points. Here k is in the reciprocal axes of the conventional cell. Valleys with a barrier of under 15 meV between them count as one.", "The highest power factor is sought among the dopings of 10¹⁷ to 10²¹ per cm³ that give the coefficient the carriers' own sign, and leave the Fermi level within 0.5 eV of the gap. At 900 K it is still rising at one of those limits."]}, "run_times": {"this_property": ["r²SCAN+SOC single point with band energies, 3 runs (18 atoms, 3×3×3 k-mesh): from 11 s (bands at 18 k-points) to 27 s (bands at 63 k-points) on 16 vCPUs (AMD EPYC), summing to 52 s.", "BoltzTraP2, band interpolation and Boltzmann transport (18 atoms, 9 bands, 91 irreducible k-points): 5 s on 4 vCPUs (AMD EPYC).", "BoltzTraP2, band interpolation and search for valleys (18 atoms, 9 bands, 91 irreducible k-points): 3 s on 4 vCPUs (AMD EPYC).", "Together these used 14 vCPU-minutes."]}}